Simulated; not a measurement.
{"material": "amorphous Ni₅₀B₃₀Ta₂₀", "nominal_atomic_percent": {"B": 30.0, "Ni": 50.0, "Ta": 20.0}, "how_its_cells_were_made": "The learned potential PET-MAD-S 1.6 cooled 6 melts of about 100 atoms (starting temperature 3900 to 4200 K) at 110 to 120 K/ps, with its pressure corrected to DFT's, to 45% of their starting temperature, and then to 300 K in a few ps. VASP, in r²SCAN at one k-point, without spin, then relaxed each glass's atoms and volume at 0 K. So fast a quench leaves more disorder than a real glass has, and the composition may really crystallise or unmix.", "cell": "Number 4 of 6. One cell's values scatter about the glass's.", "atoms_in_the_cell": {"B": 30, "Ni": 50, "Ta": 20}, "structure": {"method": "A learned potential's quench, relaxed in r²SCAN by VASP.", "cubic_cell_side_angstrom": 10.179, "positions_angstrom": {"B": [[7.07, 5.96, 8.69], [9.72, 2.25, 7.97], [9.84, 10.17, 0.22], [1.17, 2.63, 8.3], [5.95, 7.6, 5.32], [4.17, 2.82, 8.34], [6.36, 4.68, 3.25], [2.08, 7.18, 3.23], [8.53, 7.79, 3.28], [0.11, 5.93, 0.03], [10.14, 9.49, 5.87], [4.29, 8.58, 8.6], [6.84, 4.51, 7.9], [3.58, 0.92, 0.76], [7.15, 1.7, 5.87], [2.27, 4.22, 2.06], [1.22, 2.63, 1.68], [5.02, 9.16, 3.1], [3.79, 4.96, 5.37], [9.26, 8.94, 9.09], [7.05, 5.17, 1.8], [5.85, 1.8, 4.68], [10.11, 1.65, 4.43], [1.88, 8.61, 1.79], [6.78, 0.12, 0.5], [6.65, 1.92, 0.3], [3.23, 5.81, 9.06], [0.31, 5.02, 5.17], [7.15, 8.17, 6.47], [0.74, 2.23, 6.61]], "Ni": [[10.04, 4.32, 8.92], [2.11, 6.03, 5.64], [4.6, 2.65, 0.2], [1.08, 5.39, 3.3], [4.39, 7.11, 9.91], [5.16, 1.22, 6.73], [7.19, 3.16, 2.14], [3.36, 9.98, 2.34], [7.75, 6.91, 5.05], [0.99, 4.24, 6.89], [2.99, 9.14, 10.05], [9.64, 2.66, 2.77], [2.81, 2.23, 6.92], [7.12, 10.14, 6.92], [3.88, 7.62, 2.22], [5.09, 4.84, 9.02], [7.96, 1.35, 4.01], [7.16, 3.5, 4.69], [0.28, 4.37, 1.26], [8.01, 3.02, 7.19], [2.71, 1.45, 9.23], [8.77, 6.14, 1.34], [5.21, 8.74, 6.84], [1.5, 1.28, 3.24], [8.9, 6.77, 9.11], [1.36, 0.67, 5.61], [1.77, 9.06, 3.89], [0.58, 8.24, 0.09], [3.24, 2.46, 2.18], [1.62, 8.46, 6.42], [7.14, 9.57, 2.81], [3.28, 4.68, 7.37], [6.09, 6.3, 6.99], [6.59, 6.43, 0.35], [0.12, 2.13, 10.08], [1.46, 0.5, 1.0], [8.35, 1.14, 1.32], [0.21, 7.54, 2.43], [9.1, 8.31, 7.17], [3.44, 5.57, 3.48], [6.21, 2.67, 8.61], [4.77, 3.41, 3.83], [5.55, 5.63, 4.79], [5.88, 9.83, 4.8], [9.19, 1.07, 6.26], [9.48, 3.31, 5.29], [5.48, 8.92, 1.05], [8.37, 9.24, 4.96], [3.51, 7.17, 7.52], [3.22, 9.92, 7.41]], "Ta": [[8.74, 5.11, 3.54], [2.16, 6.36, 0.96], [0.07, 7.32, 4.92], [5.1, 0.46, 9.14], [7.85, 4.08, 10.01], [2.05, 3.4, 4.61], [8.73, 5.43, 6.8], [6.32, 7.12, 2.87], [9.78, 9.95, 2.9], [5.36, 3.59, 6.37], [2.38, 3.84, 9.84], [5.57, 1.24, 2.29], [1.14, 6.64, 8.15], [6.79, 8.33, 8.83], [3.64, 0.87, 4.66], [4.72, 4.84, 1.47], [8.17, 0.82, 8.93], [8.26, 8.55, 0.96], [3.8, 7.86, 4.85], [0.79, 0.12, 8.21]]}}, "density": {"method": "The volume that VASP's r²SCAN gave after the learned potential's quench.", "known_error": "Against 31 measured amorphous metals it was 3% high on average, and its root-mean-square error in a change was 9%.", "g_per_cm3": 10.8}, "resistivity": {"method": "Calculated by the Kubo–Greenwood formula, in r²SCAN without spin, by our plane-wave PAW DFT code, at 500 eV on a shifted 3×3×3 mesh. The formula's delta function is broadened to a half-width of 0.1 eV at 1/e of its height. The conductivity is averaged over the axes. The structure is VASP's relaxed one, with no thermal motion, so the temperature enters only by the Fermi function. Spin–orbit coupling, localisation beyond the cell, and a real sample's impurities, voids and surfaces are left out.", "known_error": "It narrowly missed our bar on 93 measured amorphous metals with under 40% of Mn, Fe and Co. It was about 10% low on average, and the root-mean-square error of the logarithm was 26% (32% among films), against 53% for one constant. By a split made afterwards, the 71 that are based on transition metals give 21% against 28%, with 83% of clearly different pairs in the right order, where our bar is 85%. All ten that measure over 300 µΩ cm came out at 0.4 to 0.7 of that. Only one of the 93 held nitrogen, and none was a boride or phosphide of an early transition metal.", "cautions": ["Some of these results are doubtful; see the notes after them."], "at_300_k_microohm_cm": 204.0, "at_other_broadenings_microohm_cm": {"0.05 eV": 194.0, "0.2 eV": 188.0, "0.4 eV": 180.0}, "notes_on_the_results": {"cautions": ["In this cell, the program found no broadening at which the conductivity is level at 300 K.", "The ten checked alloys that were calculated at over 200 µΩ cm came out at 0.5 to 1.4 of their measured values, and mostly too low."]}}, "density_of_states": {"method": "Our sums over the same levels, in r²SCAN without spin, by our plane-wave PAW DFT code, each broadened by exp(−x²/s²) with s = 0.15 eV, and counting both spins.", "known_error": "It wasn't checked against measurements. A measured Sommerfeld coefficient is larger than the bare one, by the electrons' coupling to vibrations and spins.", "at_the_fermi_level_per_ev_and_atom": 0.54}, "run_times": ["r²SCAN ground state and Kubo–Greenwood sums in our DFT code (100 atoms): 181 s on 16 vCPUs (AMD EPYC)."]}